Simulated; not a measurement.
{"formula": "Mg2ZrZn3", "space_group": "P4/mmm", "property": "electric field gradients and quadrupole couplings", "method": {"name": "r²SCAN", "program": "dft", "known_error": "In our tests on 74 crystals, 83 quadrupole couplings of various elements lay typically 10% from the measured ones, and within 25% four times in five, though small ones can be far off."}, "notes": ["The gradients are for atoms at rest. Vzz is the tensor's principal value of largest size. A coupling is the size of eQVzz/h, for the isotope's tabulated quadrupole moment Q (Stone, IAEA, INDC(NDS)-0833, 2021). A site's number counts its element's sites in the structure's order."], "caution": "Some of these results are doubtful; see the notes after them.", "values": {"sites": {"Mg": {"Vzz_1e21_V_per_m2": -0.2, "asymmetry": 0.0, "isotope": "25Mg", "quadrupole_coupling_size_MHz": 0.949, "highest_NQR_line_MHz": 0.285}, "Zr": {"Vzz_1e21_V_per_m2": 3.63, "asymmetry": 0.0, "isotope": "91Zr", "quadrupole_coupling_size_MHz": 15.4, "highest_NQR_line_MHz": 4.63}, "Zn1": {"Vzz_1e21_V_per_m2": -2.05, "asymmetry": 0.0, "Vzz_axis": "along c", "isotope": "67Zn", "quadrupole_coupling_size_MHz": 6.05, "highest_NQR_line_MHz": 1.82}, "Zn2": {"Vzz_1e21_V_per_m2": 0.7, "asymmetry": 0.0, "Vzz_axis": "along c", "isotope": "67Zn", "quadrupole_coupling_size_MHz": 2.08, "highest_NQR_line_MHz": 0.623}}}, "structure": {"cell": {"a": 3.197, "c": 10.273}, "sites": [["Mg", "2g", 0, 0, 0.3365], ["Zr", "1a", 0, 0, 0], ["Zn", "1d", 0.5, 0.5, 0.5], ["Zn", "2h", 0.5, 0.5, 0.176]], "relaxed_in": "r²SCAN", "starting_structure": "a calculated one from the Alexandria database"}, "ground_state": {"method": "r²SCAN", "program": "dft", "energy_above_hull_meV_per_atom": 60, "magnetic_order": "none"}, "notes_on_the_results": {"notes": ["At Mg and Zr, a coarser mesh of k-points may change the gradient by up to a quarter, or by 0.04 × 10²¹ V/m² where it is small."]}, "run_times": {"this_property": ["r²SCAN single point with electric field gradients (6 atoms, 3,888 k-points): 11 s on 16 vCPUs (AMD EPYC).", "r²SCAN single point with electric field gradients (6 atoms, 1,800 k-points): 18 s on 4 vCPUs (AMD EPYC).", "Together these used 4.1 vCPU-minutes."]}}